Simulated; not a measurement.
{"formula": "CuAgIn", "space_group": "Ima2", "property": "electric field gradients and quadrupole couplings", "method": {"name": "r²SCAN", "program": "dft", "known_error": "In our tests on 74 crystals, 83 quadrupole couplings of various elements lay typically 10% from the measured ones, and within 25% four times in five, though small ones can be far off."}, "notes": ["The gradients are for atoms at rest. Vzz is the tensor's principal value of largest size. A coupling is the size of eQVzz/h, for the isotope's tabulated quadrupole moment Q (Stone, IAEA, INDC(NDS)-0833, 2021).", "Spin–orbit coupling is left out, which can move the gradients at and beside In. In our tests it moved some heavy elements' by next to nothing, and Bi's in Bi₂Se₃ by over half."], "caution": "Some of these results are doubtful; see the notes after them.", "structure": {"cell": {"a": 5.201, "b": 5.569, "c": 7.123}, "sites": [["Cu", "4a", 0, 0, 0], ["Ag", "4b", 0.25, 0.1318, 0.3277], ["In", "4b", 0.25, 0.645, 0.1812]], "relaxed_in": "r²SCAN", "starting_structure": "a calculated one from the Alexandria database"}, "values": {"sites": {"Cu": {"Vzz_1e21_V_per_m2": -3.02, "asymmetry": 0.87, "Vzz_axis": "towards a neighbouring Cu", "isotope": "63Cu", "quadrupole_coupling_size_MHz": 16.1, "highest_NQR_line_MHz": 8.99}, "Ag": {"Vzz_1e21_V_per_m2": 4.9, "asymmetry": 0.99}, "In": {"Vzz_1e21_V_per_m2": -10.0, "asymmetry": 0.39, "isotope": "115In", "quadrupole_coupling_size_MHz": 187, "highest_NQR_line_MHz": 30.8}}}, "ground_state": {"method": "r²SCAN", "program": "dft", "energy_above_hull_meV_per_atom": 67, "magnetic_order": "none"}, "notes_on_the_results": {"notes": ["By Löwdin's projections, Cu's d orbitals hold 9.79 electrons, and dxy + dx²−y² − (dxz + dyz)/2 − dz² is −0.01, with z along the axis of Vzz. These counts move charge from anions to cations, so they compare only between sites with like neighbours, and to about 0.03 electron. A positive imbalance makes Vzz more positive, but uneven p orbitals, which aren't counted, often outweigh it.", "At Ag and In, a coarser mesh of k-points may change the gradient by up to a quarter, or by 0.04 × 10²¹ V/m² where it is small.", "Where the asymmetry is near 1, Vzz's sign and axis say little.", "The remaining notes are on the crystal's structure and ground state.", "The crystal's relaxation began in space group Cc with 6 atoms in the primitive cell, and ended within 0.03 Å of the higher symmetry of space group Ima2."]}, "run_times": {"this_property": ["r²SCAN single point with electric field gradients, 2 runs (6 atoms): 25 s (12×12×12 k-mesh) and 60 s (16×16×16 k-mesh) on 16 vCPUs (AMD EPYC).", "r²SCAN single point (6 atoms, 945 k-points): 81 s on 4 vCPUs (AMD EPYC).", "Together these used 28 vCPU-minutes."]}}